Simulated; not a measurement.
{"formula": "Ga4SnBi", "space_group": "F-43m", "property": "Mössbauer parameters", "of": {"nucleus": "119Sn"}, "method": {"name": "r²SCAN", "program": "dft", "known_error": "In our tests its isomer shifts missed 27 measured ones by 0.12 mm/s on average, and its splittings were typically a quarter off, and too large for tin(II)."}, "notes": ["The parameters are for atoms at rest. Velocities are for the γ ray of 23.87 keV.", "The isomer shift is against CaSnO₃ or SnO₂, from the density at the nucleus by a straight line that is fitted to the measured shifts of 27 sites. How well it ranks similar crystals hasn't been tested.", "The values leave out spin–orbit coupling.", "The remaining notes are on the crystal's structure and ground state.", "r²SCAN puts grey tin, the reference for Sn, about 0.1 eV per atom too far below white tin, the metal (against the real difference in Mehl et al., arXiv:2010.07168). So a metal's formation energy can be about 0.1 eV too high for each Sn atom, as our fit to measured intermetallics also finds, with a wide scatter. That changes its energy above the hull only where elemental Sn is a competing phase."], "values": {"sites": {"Sn": {"isomer_shift_mm_per_s": 3.12, "quadrupole_splitting_mm_per_s": 0}}}, "structure": {"cell": {"a": 8.082}, "sites": [["Ga", "16e", 0.6254, 0.6254, 0.6254], ["Sn", "4a", 0, 0, 0], ["Bi", "4c", 0.25, 0.25, 0.25]], "relaxed_in": "r²SCAN", "starting_structure": "a calculated one from the Alexandria database"}, "ground_state": {"method": "r²SCAN", "program": "dft", "energy_above_hull_meV_per_atom": 250, "magnetic_order": "none"}, "notes_on_the_results": {"notes": ["By Löwdin's projections, Sn's valence shell holds 1.68 s and 2.04 p electrons. These counts move charge from anions to cations, so they compare only between sites with like neighbours, and to about 0.03 electron. In a few test crystals an s electron was worth about +3.6 mm/s of shift, and a p electron −0.4."]}, "run_times": {"this_property": ["r²SCAN single point with electric field gradients, 2 runs (6 atoms): 14 s (11×11×11 k-mesh) and 24 s (14×14×14 k-mesh) on 4 vCPUs (AMD EPYC).", "r²SCAN single point (6 atoms, 9×9×9 k-mesh): 13 s on 4 vCPUs (AMD EPYC).", "Together these used 3.4 vCPU-minutes."]}}